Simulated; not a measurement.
{"formula": "Sr3(PO4)2", "space_group": "P2_1/c", "property": "Bader charges", "method": {"name": "r²SCAN, with Bader's analysis of the density", "program": "our DFT code", "known_error": "In our tests on over 100 crystals, our DFT code's and VASP's mean charges of an element differed by 0.01 e in the median, and by about 0.3 e at most, in perchlorates, where our DFT code's match a calculation with all the electrons."}, "notes": ["A Bader charge is not an oxidation state: in a salt it's usually smaller, and in an alloy it also counts how the atoms share the space.", "Our own script averages the atoms' charges, and gives any maximum of the density on a bond between two like atoms of a non-metal or metalloid to those atoms.", "The remaining notes are on the crystal's structure and ground state.", "The gap in r²SCAN is typically 20 to 30% too narrow, by our tests."], "values": {"mean_charges_e": {"Sr": 1.68, "P": 3.86, "O": -1.6}, "mean_basin_volumes_Å3": {"Sr": 18.5, "P": 2.9, "O": 19.0}}, "structure": {"cell": {"a": 5.44, "b": 9.533, "c": 10.028, "beta": 118.65}, "sites": [["Sr", "2a", 0, 0, 0], ["Sr", "4e", 0.0571, 0.1332, 0.6569], ["P", "4e", 0.3267, 0.6725, 0.2504], ["O", "4e", 0.1818, 0.6006, 0.3334], ["O", "4e", 0.2063, 0.678, 0.7025], ["O", "4e", 0.2596, 0.5838, 0.1084], ["O", "4e", 0.3559, 0.1818, 0.1443]], "relaxed_in": "r²SCAN", "starting_structure": "a guess, made by putting other elements into another crystal's structure, and relaxing or resizing it with learned potentials"}, "ground_state": {"method": "r²SCAN", "program": "our DFT code", "energy_above_hull_meV_per_atom": 99, "magnetic_order": "none"}, "notes_on_the_results": {"notes": ["The basins leave out 7% of the cell, where the density is under 0.001 electrons per bohr³.", "The remaining notes are on the crystal's structure and ground state.", "The crystal lies 99 meV per atom above another structure of this formula, a measured one (COD 1529463) in space group R-3m."]}, "run_times": {"this_property": ["Our DFT code, r²SCAN single point with Bader charges (26 atoms, 90 k-points): 22 s on 16 vCPUs (AMD EPYC)."]}}